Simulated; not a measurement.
{"formula": "C10H7Br5O2", "space_group": "Cc", "property": "effective masses", "method": {"name": "r²SCAN+rVV10 without spin–orbit coupling or phonons, as the bare bands' conductivity masses, averaged over each edge's carriers at 300 K", "program": "The DFT code and BoltzTraP2 26.3.1"}, "notes": ["A carrier's mass is the harmonic mean over directions.", "The distance to the next band is the least at one k-point, among the states within 0.1 eV of the edge.", "Values are capped at 50 mₑ. A heavier mass is only rough, and the interpolation's noise can make it far too light.", "Coordinates of k are in the reciprocal axes of the conventional cell.", "The remaining notes are on the crystal's structure and ground state.", "In a crystal of molecules, the gap in r²SCAN+rVV10 was typically 35 to 45% narrower than by G₀W₀ in our tests."], "caution": "Some of these results are doubtful; see the notes after them.", "values": {"electron_mass_mₑ": 2.5, "electron_masses_by_direction_mₑ": {"at 2° from [101]": 1.4, "along b": 2.2, "at 20° from a": 24}, "electron_density_of_states_mass_mₑ": 3.1, "effective_density_of_conduction_states_at_300_K_per_cm3": 1.4e+20, "conduction_bottom_at": "Γ", "distance_to_the_next_conduction_band_eV": 0.08, "hole_mass_mₑ": 5.5, "hole_masses_by_direction_mₑ": {"along a": 2.0, "along b": 28, "along c": "over 50"}, "hole_density_of_states_mass_mₑ": 6.9, "effective_density_of_valence_states_at_300_K_per_cm3": 4.6e+20, "valence_top_at": "zone-boundary point k = (0.5, 0.5, 0)", "distance_to_the_next_valence_band_eV": 0.0}, "structure": {"cell": {"a": 4.472, "b": 22.547, "c": 13.169, "beta": 90.64}, "sites": [["C", "4a", 0, 0.0632, 0], ["C", "4a", 0.0753, 0.1663, 0.8868], ["C", "4a", 0.1435, 0.1379, 0.4047], ["C", "4a", 0.1643, 0.1272, 0.2269], ["C", "4a", 0.1825, 0.1081, 0.0397], ["C", "4a", 0.212, 0.1598, 0.9821], ["C", "4a", 0.3389, 0.1014, 0.14], ["C", "4a", 0.3577, 0.1367, 0.4935], ["C", "4a", 0.3607, 0.4318, 0.4049], ["C", "4a", 0.4014, 0.3802, 0.348], ["H", "4a", 0.0416, 0.3323, 0.9823], ["H", "4a", 0.0553, 0.3761, 0.64], ["H", "4a", 0.0668, 0.1827, 0.3878], ["H", "4a", 0.2374, 0.15, 0.5617], ["H", "4a", 0.3845, 0.0549, 0.1566], ["H", "4a", 0.4468, 0.0922, 0.5062], ["H", "4a", 0.449, 0.3904, 0.9166], ["O", "4a", 0.2974, 0.1153, 0.3158], ["O", "4a", 0.4359, 0.3443, 0.7179], ["Br", "4a", 0.1278, 0.495, 0.3539], ["Br", "4a", 0.129, 0.2363, 0.8117], ["Br", "4a", 0.2192, 0.3728, 0.219], ["Br", "4a", 0.4386, 0.4943, 0.0796], ["Br", "4a", 0.438, 0.2228, 0.0384]], "relaxed_in": "r²SCAN+rVV10", "starting_structure": "a measured one from the Crystallography Open Database"}, "ground_state": {"method": "r²SCAN+rVV10", "program": "dft", "energy_above_hull_meV_per_atom": 237, "magnetic_order": "none"}, "notes_on_the_results": {"notes": ["Holes, whose edge lies at the zone-boundary point k = (0.5, 0.5, 0): 2.03 mₑ along a, 28.0 along b and 51 along c, with a harmonic mean of 5.47. Their density-of-states mass, with all bands and valleys, is 6.91 mₑ. At the edge's own wavevector, the next band lies 0.04 eV lower. Among the states within 0.1 eV of the edge, that vertical distance falls to zero."], "on_the_method": {"known_error": "We have no test on crystals of molecules or on bands as narrow as its holes', whose masses depend strongly on the functional, and whose real carriers often hop as small polarons."}}, "run_times": {"this_property": ["r²SCAN+rVV10 single point with band energies, 7 runs (48 atoms, 20 k-points): from 18 s (bands at 1 k-point) to 3.6 min (bands at 320 k-points) on 16 vCPUs (Intel Xeon), summing to 11 min.", "BoltzTraP2, band interpolation and Boltzmann transport (48 atoms, 9 bands, 521 irreducible k-points): 11 s on 4 vCPUs (AMD EPYC).", "Together these used 3.1 vCPU-hours."]}}